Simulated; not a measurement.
{"formula": "K3Sm(BO3)2", "space_group": "Pnma", "property": "effective masses", "method": {"name": "r²SCAN without spin–orbit coupling or phonons, as the bare bands' conductivity masses, averaged over each edge's carriers at 300 K", "program": "Our DFT code and BoltzTraP2 26.3.1"}, "notes": ["A carrier's mass is the harmonic mean over directions.", "The distance to the next band is the least at one k-point, among the states within 0.1 eV of the edge.", "Real 4f levels, which are left out, can lie within the gap, and then take the place of a band edge.", "Values are capped at 50 mₑ. A heavier mass is only rough, and the interpolation's noise can make it far too light.", "The remaining notes are on the crystal's structure and ground state.", "Sm is calculated as trivalent, with its 4f electrons held in the core, so their moment and levels are left out. Its PAW file is pslibrary's, regenerated with an added f projector that was set by agreement with VASP.", "Sm's empty 4f level may really lie below the conduction band, and narrow the gap.", "The gap in r²SCAN is usually too narrow, unless a real 4f level lies inside it."], "caution": "Some of these results are doubtful; see the notes after them.", "structure": {"cell": {"a": 8.982, "b": 7.129, "c": 11.149}, "sites": [["K", "4c", 0.0609, 0.25, 0.1323], ["K", "8d", 0.1967, 0.0035, 0.4038], ["Sm", "4c", 0.1278, 0.25, 0.6699], ["B", "4c", 0.4106, 0.25, 0.1156], ["B", "4c", 0.4392, 0.25, 0.6252], ["O", "4c", 0.0908, 0.25, 0.8859], ["O", "4c", 0.34, 0.25, 0.5323], ["O", "4c", 0.3804, 0.25, 0.7419], ["O", "4c", 0.4911, 0.25, 0.0094], ["O", "8d", 0.1285, 0.5813, 0.669]], "relaxed_in": "r²SCAN", "starting_structure": "a calculated one from the Materials Project"}, "values": {"electron_mass_mₑ": 0.57, "electron_masses_by_direction_mₑ": {"along b": 0.5, "along c": 0.6, "along a": 0.63}, "electron_density_of_states_mass_mₑ": 0.56, "effective_density_of_conduction_states_at_300_K_per_cm3": 1.1e+19, "conduction_bottom_at": "Γ", "distance_to_the_next_conduction_band_eV": 0.9, "hole_mass_mₑ": 4.5, "hole_masses_by_direction_mₑ": {"along b": 1.6, "along c": 42, "along a": "over 50"}, "hole_density_of_states_mass_mₑ": 7.4, "effective_density_of_valence_states_at_300_K_per_cm3": 5.1e+20, "valence_top_at": "Γ", "distance_to_the_next_valence_band_eV": 0.0}, "ground_state": {"method": "r²SCAN", "program": "our DFT code", "energy_above_hull_meV_per_atom": 0, "magnetic_order_without_4f_moments": "none"}, "notes_on_the_results": {"notes": ["Holes, whose edge lies at Γ: 1.61 mₑ along b, 42.1 along c and 67 along a, with a harmonic mean of 4.54. Their density-of-states mass, with all bands and valleys, is 7.43 mₑ. At the edge's own wavevector, the next band lies 0.05 eV lower. Among the states within 0.1 eV of the edge, that vertical distance falls to zero.", "The remaining notes are on the crystal's structure and ground state.", "Learned potentials relaxed some other structures of this formula and put them higher, and DFT didn't calculate them, so one may still be lower."], "on_the_method": {"known_error": "We have no test on bands as narrow as its holes', whose masses depend strongly on the functional, and whose real carriers often hop as small polarons."}}, "run_times": {"this_property": ["Our DFT code, r²SCAN single point with band energies, 5 runs (48 atoms, 18 k-points): from 23 s (bands at 24 k-points) to 1.7 min (bands at 320 k-points) on 16 vCPUs (AMD EPYC), summing to 6.0 min.", "BoltzTraP2, band interpolation and Boltzmann transport (48 atoms, 6 bands, 235 irreducible k-points): 3 s on 4 vCPUs (AMD EPYC).", "Together these used 96 vCPU-minutes."]}}